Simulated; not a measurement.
{"formula": "Ca2AgTaO6", "space_group": "P2_1/m", "property": "Seebeck coefficient against doping and temperature", "of": {"carriers": "holes"}, "method": {"name": "Boltzmann equation at a constant relaxation time, on HSE06's bands with spin–orbit coupling, as our own script fitted them to its levels and r²SCAN's", "program": "The DFT code and BoltzTraP2 26.3.1", "known_error": "In our tests on 16 doped crystals with gaps under 1 eV in r²SCAN, it missed 66 measured coefficients by 20 μV/K in the median, and nine in ten by under 70."}, "notes": ["BoltzTraP2 interpolated the bands from 325 k-points that symmetry leaves distinct, and misses further points near the edges by about 2 meV.", "Each mass is that of one parabolic band with as many holes and the same conductivity or Seebeck coefficient.", "While one sign of carrier conducts, the coefficient depends on how the relaxation time changes with energy, and not on its length. The second set of values has scattering in proportion to the density of states, which in doped crystals missed measurements by more, nearly always falling short, and sometimes had the wrong sign.", "Doping only moves the Fermi level in the static crystal's bands, which is crude at 10²¹ per cm³. Phonon drag and polarons are left out, and whether the crystal can be so doped or so heated isn't calculated.", "The remaining notes are on the crystal's structure and ground state.", "In our tests on oxides and fluorides of Cu or Ag that is beyond divalent, the gap in r²SCAN was typically 45 to 65% narrower than HSE06's, which may itself be too wide."], "caution": "Some of these results are doubtful; see the notes after them.", "values": {"net_doping_per_cm3": [1e+18, 1e+19, 1e+20, 1e+21], "seebeck_coefficient_microvolt_per_K": {"300 K": [692, 495, 302, 136], "600 K": [782, 584, 386, 194], "900 K": [823, 625, 427, 230]}, "seebeck_coefficient_with_scattering_by_density_of_states_microvolt_per_K": {"300 K": [591, 393, 204, 62], "600 K": [707, 509, 313, 130], "900 K": [761, 568, 371, 178]}, "seebeck_coefficient_by_axis_microvolt_per_K": {"best conducting": {"300 K": [695, 497, 305, 137], "600 K": [779, 581, 383, 189], "900 K": [815, 617, 419, 221]}, "second": {"300 K": [675, 478, 286, 129], "600 K": [790, 591, 394, 208], "900 K": [842, 646, 448, 254]}, "third": {"300 K": [702, 504, 311, 143], "600 K": [833, 636, 439, 254], "900 K": [894, 714, 516, 324]}}, "conductivity_over_relaxation_time_1e18_per_ohm_m_s": {"300 K": [0.018, 0.18, 1.8, 15], "600 K": [0.012, 0.12, 1.2, 11], "900 K": [0.0086, 0.086, 0.85, 7.9]}, "conductivity_over_relaxation_time_by_axis_1e18_per_ohm_m_s": {"best conducting": {"300 K": [0.046, 0.46, 4.5, 39], "600 K": [0.031, 0.31, 3.0, 27], "900 K": [0.021, 0.21, 2.1, 19]}, "second": {"300 K": [0.008, 0.079, 0.76, 5.8], "600 K": [0.005, 0.05, 0.5, 4.4], "900 K": [0.0038, 0.038, 0.37, 3.5]}, "third": {"300 K": [0.0014, 0.014, 0.14, 1.2], "600 K": [0.0012, 0.012, 0.11, 1.1], "900 K": [0.0011, 0.011, 0.11, 1.1]}}, "undoped_seebeck_coefficient_microvolt_per_K": {"900 K": -332}, "undoped_seebeck_coefficient_with_scattering_by_density_of_states_microvolt_per_K": {"900 K": -820}, "undoped_seebeck_coefficient_by_axis_microvolt_per_K": {"best conducting": {"900 K": -1018}, "second": {"900 K": 937}, "third": {"900 K": -557}}, "undoped_conductivity_over_relaxation_time_1e18_per_ohm_m_s": {"900 K": 0.00044}, "undoped_conductivity_over_relaxation_time_by_axis_1e18_per_ohm_m_s": {"best conducting": {"900 K": 0.00062}, "second": {"900 K": 0.00039}, "third": {"900 K": 0.0003}}, "undoped_carriers_of_each_sign_per_cm3": {"900 K": 1.7e+16}, "fermi_level_below_the_valence_band_top_eV": {"300 K": [-0.14, -0.08, -0.01, 0.07], "600 K": [-0.35, -0.23, -0.11, 0.02], "900 K": [-0.59, -0.41, -0.23, -0.04]}, "conductivity_mass_in_electron_masses": {"300 K": [1.5, 1.5, 1.6, 1.8], "600 K": [2.3, 2.3, 2.3, 2.6], "900 K": [3.3, 3.3, 3.3, 3.6]}, "seebeck_mass_in_electron_masses": {"300 K": [4.7, 4.7, 4.8, 5.3], "600 K": [4.7, 4.7, 4.7, 4.5], "900 K": [4.3, 4.3, 4.3, 4.2]}, "highest_power_factor_over_relaxation_time_1e10_W_per_m_K2_s": {"300 K": 29, "600 K": 41, "900 K": 42}, "doping_at_that_power_factor_per_cm3": {"300 K": 8e+20, "600 K": 1e+21, "900 K": 1e+21}, "seebeck_coefficient_at_that_power_factor_microvolt_per_K": {"300 K": 149, "600 K": 194, "900 K": 230}, "gap_of_these_bands_eV": 1.67}, "structure": {"cell": {"a": 5.888, "b": 7.519, "c": 5.969, "beta": 102.72}, "sites": [["Ag", "2a", 0, 0, 0], ["Ca", "2e", 0.035, 0.25, 0.5519], ["Ca", "2e", 0.5262, 0.25, 0.0693], ["Ta", "2d", 0.5, 0, 0.5], ["O", "2e", 0.1097, 0.25, 0.9444], ["O", "2e", 0.3954, 0.25, 0.4539], ["O", "4f", 0.2343, 0.5498, 0.6338], ["O", "4f", 0.3291, 0.5455, 0.1725]], "relaxed_in": "r²SCAN", "starting_structure": "a calculated one from the Materials Project"}, "ground_state": {"method": "r²SCAN", "program": "dft", "energy_above_hull_meV_per_atom": 63, "magnetic_order": "none"}, "notes_on_the_results": {"notes": ["The bands are r²SCAN's, corrected by a fit to HSE06's own levels at 51 k-points. Near the edges the fit misses a point that is left out of it by about 11 meV, on average.", "The bands have a gap of 1.67 eV, against a gap of 0.82 eV in r²SCAN with spin–orbit coupling.", "Within 0.3 eV of their top, the valence bands have maxima at the zone-boundary point k = (0.5, 0, 0) (one valley), at the zone-boundary point k = (0.5, 0.5, 0) (one valley, 0.03 eV lower), at the zone-boundary point k = (0, 0, 0.5) (one valley, shared by 2 bands, 0.04 eV lower), at a point near k = (0.53, 0.25, −0.15) (2 valleys, 0.23 eV lower) and further off at other points. Here k is in the reciprocal axes of the conventional cell. Near the valence band's top the fit misses one of HSE06's own levels by 39 meV, so a valley there may be only the fit's, and the holes' masses and coefficients may be well off. Valleys with a barrier of under 15 meV between them count as one.", "The undoped values hang on the gap, and the coefficient above all on the assumption that electrons and holes have the same relaxation time. At 900 K they hold only for a perfect crystal, since a real one's defects can outnumber so few carriers. At 900 K the coefficient can be tens of μV/K off, since the sums count no state over 18 kT from the Fermi level. At 300 and 600 K the gap is too wide for the sums to give them.", "The values without an axis are for grains of all orientations side by side. In so low a symmetry the axes are the conductivity's principal ones, which are found anew at each doping and temperature. It can conduct under 5% as well along the third as it does at best, so the coefficient there is of little use.", "The highest power factor is sought among the dopings of 10¹⁷ to 10²¹ per cm³ that give the coefficient the carriers' own sign, and leave the Fermi level within 0.5 eV of the gap. At 600 and 900 K it is still rising at one of those limits."]}, "run_times": {"this_property": ["r²SCAN+SOC single point with band energies, 8 runs (20 atoms, 72 k-points): from 25 s (bands at 9 k-points) to 69 s (bands at 72 k-points) on 16 vCPUs (Intel Xeon), summing to 6.9 min.", "Gaussian-process model of a hybrid's correction to the bands, 4 runs: 2 to 3 s each on 4 vCPUs (AMD EPYC), summing to 10 s.", "HSE06+SOC single point with band energies, 6 runs (20 atoms, 20 k-points, light settings): from 82 s to 2.6 min (both of those: bands at 6 k-points) on 32 vCPUs (Intel Xeon), summing to 12 min.", "BoltzTraP2, band interpolation and Boltzmann transport (20 atoms, 16 bands, 325 irreducible k-points): 6 s on 4 vCPUs (AMD EPYC).", "BoltzTraP2, band interpolation and search for valleys (20 atoms, 16 bands, 325 irreducible k-points): 2 s on 4 vCPUs (AMD EPYC).", "Together these used 8.4 vCPU-hours."]}}